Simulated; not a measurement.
{"formula": "Ta2S", "space_group": "Pbcm", "property": "pair of antisites", "of": {"defect": "S and Ta on each other's sites", "ends_as": "another defect, in which an exchanged atom lies far from the site that it was given", "charge": 0}, "method": {"name": "r²SCAN supercell, relaxed in a fixed cell", "program": "dft", "known_error": "It wasn't checked against measurement; in seven tests a larger cell changed it by up to 0.34 eV, and may change it by more where the two atoms aren't neighbours or leave their sites."}, "notes": ["Two nearby atoms of unlike elements, from among S and Ta, were exchanged in a supercell of 72 atoms that repeats every 9.3 Å, and all atoms were relaxed in the fixed cell.", "An element's sites are numbered in the order in which the structure lists them.", "The values leave out spin–orbit coupling."], "caution": "Some of these results are doubtful; see the notes after them.", "values": {"energy_to_exchange_two_nearby_atoms_eV": 3.09}, "structure": {"cell": {"a": 7.387, "b": 5.616, "c": 15.252}, "sites": [["Ta", "4d", 0.0088, 0.1329, 0.25], ["Ta", "4d", 0.3498, 0.8718, 0.25], ["Ta", "8e", 0.0956, 0.6045, 0.5908], ["Ta", "8e", 0.2822, 0.1043, 0.6544], ["S", "4c", 0.1778, 0.25, 0], ["S", "8e", 0.4126, 0.7334, 0.5982]], "relaxed_in": "r²SCAN", "starting_structure": "a measured one from the Crystallography Open Database"}, "ground_state": {"method": "r²SCAN", "program": "dft", "energy_above_hull_meV_per_atom": 27, "magnetic_order": "none"}, "notes_on_the_results": {"notes": ["The cheapest pair that stays exchanged is S2–Ta4 (2.45 Å), whose exchange takes 3.09 eV.", "The exchanged Ta ends 1.2 Å from the site that it was given, so the energy is that of what the swap turns into, and not of a plain pair of antisites. The distances that shorten by 0.4 Å or more, to under 3.6 Å, are 1 S–Ta from 2.91 to 2.38 Å, 1 S–Ta from 3.32 to 2.47 Å, 2 S–Ta from 3.09 to 2.53 Å, 1 S–Ta from 3.70 to 2.59 Å, 1 Ta–Ta from 3.82 to 3.30 Å, 1 Ta–Ta from 4.30 to 3.36 Å and 2 more, which may include new bonds. Besides, 1 S and 1 Ta move by 1.1 to 1.2 Å.", "A learned potential (PET-OMat) gave DFT its first guesses, and found no other low minimum by pushing the atoms around this pair, leaving aside any in which it goes back. Also relaxed: S2–Ta4 (2.52 Å), 0.47 eV higher; S2–Ta3 (2.45 Å), 0.59 eV higher; S1–Ta4 (2.61 Å) from its first guess, 0.76 eV higher; S1–Ta4 (2.61 Å) from a pushed guess, 0.83 eV higher; S1–Ta3 (2.50 Å), 0.97 eV higher; S1–Ta3 (2.58 Å), 1.71 eV higher; S2–Ta2 (3.65 Å), 2.96 eV higher. Part of that comparison is only on the relaxation's coarser k-points. S2–Ta2 (2.43 Å) doesn't count, since on relaxing one of the two atoms goes back to its own site. Further pairs were relaxed only with that potential, which puts S2–Ta1 (4.30 Å), S1–Ta2 (5.21 Å), S2–Ta1 (3.95 Å) and 3 more higher, though it can misrank them. The relaxation kept any symmetry that the pair has, which may be all that stops its atoms from going back.", "The remaining notes are on the crystal's structure and ground state.", "An estimate puts this formula's other structure higher. It rests on a stored DFT result in the DFT code's r²SCAN+rVV10, shifted by a fit to the scale of the DFT code's r²SCAN. Only the shift depends on a structure that a learned potential relaxed."]}, "run_times": {"this_property": ["The learned potential PET-OMat, relaxations of a supercell with an antisite pair, 2 runs (72 atoms): 42 s (1 defect position) and 43 s (13 defect positions) on 16 vCPUs.", "r²SCAN relaxation in a fixed cell, 11 runs (72 atoms, 16 k-points): from 83 s (5 steps) to 4.8 min (17 steps) on 16 vCPUs (AMD EPYC), summing to 31 min.", "r²SCAN single point, 21 runs: from 46 s (36 atoms, 288 k-points) to 6.3 min (72 atoms, 144 k-points) on 16 vCPUs (AMD EPYC), summing to 56 min.", "r²SCAN single point (36 atoms, 32 k-points): 36 s on 4 vCPUs (AMD EPYC).", "Together these used 23 vCPU-hours.", "Its runs, timed or not, include those on the perfect crystal."]}}